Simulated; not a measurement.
{"series": "Ions by the loss of X from In(PH3)X, in the gas", "what_changes": "the ligand X", "about": "These values are gathered from the members' own records, and the series may have further members that aren't given here. A pair of members is compared in the methods that have both. The methods disagree on it if two put it in opposite orders, each by more than any stated margin, and it's otherwise too close to tell if one is within that margin. Signs are counted likewise. A percentage is null where the mean size is within the margin. Agreement between methods doesn't show that they're right.", "quantities": [{"quantity": "the threshold at 0 K of dissociative attachment, with the electron on what is lost, in eV"}, {"quantity": "the threshold at 0 K of dissociative ionisation, in eV", "methods_and_checks": ["A threshold is the least energy that an electron has to bring for the parts at rest, with no barrier or resonance calculated, and a negative one means that the step gives out energy. Single points in PySCF, in a triple-zeta basis with diffuse functions (quadruple zeta for CCSD(T)), on ωB97X-D3(BJ) structures, with a shared spin–orbit shift and, unless the value is vertical, zero-point energy. A member may never have been made. Each ion has the lowest form that any start reached. Other isomers weren't searched for, and may lie lower. The check that follows covers only the members that are marked as within it. On 16 measured thresholds of dissociative ionisation (of halomethanes, three hydrides and three carbonyls), ωB97M-V is off by a mean of 0.25 eV (2.1%), which passes the limit of 3% that was set beforehand, as do its trends."], "members": [{"member": "e⁻ + InMe(PH3) → In(PH3)⁺ + CH3 + 2 e⁻ (X = Me)", "ωB97M-V": 7.49, "PBE0-D3(BJ)": 7.37, "r²SCAN-D4": 7.34, "B2GP-PLYP-D3(BJ)": 7.33, "CCSD(T)": 7.46}, {"member": "e⁻ + InCl(PH3) → In(PH3)⁺ + Cl + 2 e⁻ (X = Cl)", "ωB97M-V": 9.7, "PBE0-D3(BJ)": 9.64, "r²SCAN-D4": 9.79, "B2GP-PLYP-D3(BJ)": 9.6, "CCSD(T)": 9.65}], "agreement": {"margin": 0.05, "all methods": {"on_each_member's_sign": {"agree": 2, "disagree": 0}, "on_each_pair's_order": {"agree": 1, "disagree": 0}}, "PBE0-D3(BJ) against ωB97M-V": {"on_each_member's_sign": {"agree": 2, "disagree": 0}, "on_each_pair's_order": {"agree": 1, "disagree": 0}, "mean_difference": -0.09, "mean_absolute_difference_as_percent_of_the_mean_size": 1.0, "mean_absolute_difference_in_changes_between_members_as_percent_of_their_mean_size": 2.7}, "r²SCAN-D4 against ωB97M-V": {"on_each_member's_sign": {"agree": 2, "disagree": 0}, "on_each_pair's_order": {"agree": 1, "disagree": 0}, "mean_difference": -0.03, "mean_absolute_difference_as_percent_of_the_mean_size": 1.4, "mean_absolute_difference_in_changes_between_members_as_percent_of_their_mean_size": 10.9}, "B2GP-PLYP-D3(BJ) against ωB97M-V": {"on_each_member's_sign": {"agree": 2, "disagree": 0}, "on_each_pair's_order": {"agree": 1, "disagree": 0}, "mean_difference": -0.13, "mean_absolute_difference_as_percent_of_the_mean_size": 1.5, "mean_absolute_difference_in_changes_between_members_as_percent_of_their_mean_size": 2.7}, "CCSD(T) against ωB97M-V": {"on_each_member's_sign": {"agree": 2, "disagree": 0}, "on_each_pair's_order": {"agree": 1, "disagree": 0}, "mean_difference": -0.04, "mean_absolute_difference_as_percent_of_the_mean_size": 0.5, "mean_absolute_difference_in_changes_between_members_as_percent_of_their_mean_size": 0.9}}}, {"quantity": "the threshold at 0 K of dissociative attachment, with the electron on what remains, in eV"}]}